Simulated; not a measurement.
{"formula": "Li6OsO6", "space_group": "R-3", "property": "band gap", "method": {"name": "HSE06, without phonons or spin–orbit coupling", "program": "dft", "known_error": "In our one test on a magnet of a 4d or 5d metal HSE06's gap was about 2 eV wider than the measured one, and in 44 magnetic insulators of 3d metals it missed by 0.7 eV on average."}, "notes": ["Whether the gap is direct is judged in the zone of the magnetic cell, which is twice as large as the crystal's primitive cell and folds its bands.", "Spin–orbit coupling, which is left out, may change this gap.", "The remaining notes are on the crystal's structure and ground state.", "The magnetic orders were compared without spin–orbit coupling, which is strong on Os, and can change which is lowest.", "r²SCAN can choose the wrong magnetic order, or give one to a crystal that really has none."], "caution": "Some of these results are doubtful; see the notes after them.", "values": {"band_gap_eV": 1.45, "gap_type": "indirect, but nearly direct", "least_direct_gap_eV": 1.47, "band_gap_with_spin_orbit_eV": null}, "structure": {"cell": {"a": 7.77, "c": 6.907}, "sites": [["Li", "18f", 0.0352, 0.2644, 0.6751], ["Os", "3a", 0, 0, 0], ["O", "18f", 0.0563, 0.2245, 0.1624]], "relaxed_in": "r²SCAN", "starting_structure": "a calculated one, made by putting other elements into a structure from the Materials Project or the Crystallography Open Database and relaxing it with the learned potential PET-OMat"}, "ground_state": {"method": "r²SCAN", "program": "dft", "energy_above_hull_meV_per_atom": 0, "band_gap_eV": 0.2, "band_gap_with_spin_orbit_eV": 0.2, "magnetic_order": "antiferromagnetic"}, "notes_on_the_results": {"notes": ["HSE06 can hold up moments and open a false gap in a compound of a 4d or 5d metal that is really a metal, as many ruthenates and molybdates are.", "HSE06 with spin–orbit coupling isn't set up here for magnets. The change that the coupling makes in r²SCAN would leave a gap of 1.45 eV, but what it does to this partly filled shell there needn't hold in HSE06.", "The remaining notes are on the crystal's structure and ground state.", "In its magnetic order, a distortion strains the crystal by up to 1.3% and shifts atoms by up to 0.05 Å, which is averaged out in the structure that is given."]}, "run_times": {"this_property": ["HSE06 single point with band energies (26 atoms, 32 k-points, bands at 7 k-points, spin-polarised): 26 s on 16 vCPUs (AMD EPYC)."]}}